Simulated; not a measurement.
{"formula": "AgPdF5", "space_group": "Immm", "property": "magnetic ground state among collinear orders", "method": {"name": "r²SCAN", "program": "dft", "known_error": "On oxides and halides that come out as metals without a U in our tests, it told rightly whether a magnet has a net moment or is an antiferromagnet in 25 of 44, and gave moments to 32 of 38 that have no magnetic order. Its competing phases and elements may have used one too. Put on one zero, their energies agreed within 0.13 meV per atom in nine of ten, but about one magnetic run in fifty ended in another state."}, "notes": ["The moments are spins alone, and a site's is that within a sphere whose radius is about 0.4 of its atom's shortest bond.", "A label such as F3 counts that element's sites, in the structure's order.", "Without a U, r²SCAN can turn an insulating oxide or halide with moments into a metal.", "r²SCAN can give a metal moments that are too large, or that the real one lacks, and can choose the wrong order."], "caution": "Some of these results are doubtful; see the notes after them.", "values": {"magnetic_order": "ferromagnetic", "kind_of_order_is_decided_in_this_method": false, "net_moment_μB_per_formula_unit": 0.32, "magnetisation_T": 0.035, "site_moments_μB": {"Ag": 0.26, "Pd": -0.06, "F3": 0.03}, "spin_polarisation_at_fermi_level_percent": -50, "list_of_orders": [{"order": "parallel spins", "energy_meV_per_magnetic_atom": 0}, {"order": "spins opposed in none of the Ag–Ag pairs at 3.99 Å and all at 5.57 Å", "energy_meV_per_magnetic_atom": 0.4}, {"order": "spins opposed in all of the Ag–Ag pairs at 3.99 Å and half at 5.57 Å", "energy_meV_per_magnetic_atom": 4.6}, {"order": "no moments", "energy_meV_per_magnetic_atom": 20}]}, "structure": {"cell": {"a": 3.987, "b": 6.517, "c": 8.118}, "sites": [["Ag", "2a", 0, 0, 0], ["Pd", "2c", 0.5, 0.5, 0], ["F", "2d", 0.5, 0, 0.5], ["F", "4h", 0, 0.2971, 0.5], ["F", "4i", 0, 0, 0.2595]], "relaxed_in": "r²SCAN", "starting_structure": "a calculated one from the Alexandria database"}, "ground_state": {"method": "r²SCAN", "program": "dft", "energy_above_hull_meV_per_atom": 22}, "notes_on_the_results": {"notes": ["By their coarse meshes of k-points, the list's energies can be several meV off.", "The polarisation is averaged over about 0.1 eV, and is negative since it favours the minority spin.", "The magnetic order is undecided, since the lowest states are too close to rank with confidence. One of them has opposed spins and no net moment, and the values are for another.", "This is the lowest state found from nine collinear starts. The list's distances and energies, per Ag, are from rougher runs with fewer k-points, on the structure relaxed from parallel spins. With the two compared states relaxed and with the full k-points, the best other state lies 0.1 meV per Ag higher."]}}